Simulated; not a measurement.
{"formula": "Nb6Si5", "space_group": "Ibam", "property": "electric field gradients and quadrupole couplings", "method": {"name": "r²SCAN", "program": "dft", "known_error": "In our tests on 74 crystals, 83 quadrupole couplings of various elements lay typically 10% from the measured ones, and within 25% four times in five, though small ones can be far off."}, "notes": ["The gradients are for atoms at rest. Vzz is the tensor's principal value of largest size. A coupling is the size of eQVzz/h, for the isotope's tabulated quadrupole moment Q (Stone, IAEA, INDC(NDS)-0833, 2021). A site's number counts its element's sites in the structure's order."], "caution": "Some of these results are doubtful; see the notes after them.", "values": {"sites": {"Nb1": {"Vzz_1e21_V_per_m2": 5.68, "asymmetry": 0.78, "Vzz_axis": "at 78° to its shortest bond (to Si)", "isotope": "93Nb", "quadrupole_coupling_size_MHz": 43.9, "highest_NQR_line_MHz": 6.95}, "Nb2": {"Vzz_1e21_V_per_m2": 2.45, "asymmetry": 0.84, "Vzz_axis": "at 70° to its shortest bond (to Si)", "isotope": "93Nb", "quadrupole_coupling_size_MHz": 19.0, "highest_NQR_line_MHz": 2.97}, "Nb3": {"Vzz_1e21_V_per_m2": -6.26, "asymmetry": 0.69, "Vzz_axis": "at 29° to its shortest bond (to Si)", "isotope": "93Nb", "quadrupole_coupling_size_MHz": 48.5, "highest_NQR_line_MHz": 7.76}, "Si1": {"Vzz_1e21_V_per_m2": -4.55, "asymmetry": 0.61}, "Si2": {"Vzz_1e21_V_per_m2": -5.08, "asymmetry": 0.55}, "Si3": {"Vzz_1e21_V_per_m2": -4.43, "asymmetry": 0.73}}}, "structure": {"cell": {"a": 7.928, "b": 16.785, "c": 5.195}, "sites": [["Nb", "8g", 0, 0.3098, 0.25], ["Nb", "8j", 0.1174, 0.1433, 0], ["Nb", "8j", 0.2476, 0.4366, 0], ["Si", "4a", 0, 0, 0.25], ["Si", "8j", 0.0854, 0.5626, 0], ["Si", "8j", 0.2025, 0.7863, 0]], "relaxed_in": "r²SCAN", "starting_structure": "a calculated one from the Open Quantum Materials Database"}, "ground_state": {"method": "r²SCAN", "program": "dft", "energy_above_hull_meV_per_atom": 52, "magnetic_order": "none"}, "notes_on_the_results": {"notes": ["By Löwdin's projections, Nb1's d orbitals hold 4.49 electrons, and dxy + dx²−y² − (dxz + dyz)/2 − dz² is +0.13, with z along the axis of Vzz; Nb2's d orbitals hold 4.31 electrons, and dxy + dx²−y² − (dxz + dyz)/2 − dz² is +0.03, with z along the axis of Vzz; Nb3's d orbitals hold 4.53 electrons, and dxy + dx²−y² − (dxz + dyz)/2 − dz² is −0.18, with z along the axis of Vzz. These counts move charge from anions to cations, so they compare only between sites with like neighbours, and to about 0.03 electron. A positive imbalance makes Vzz more positive, but uneven p orbitals, which aren't counted, often outweigh it.", "At Si1, Si2 and Si3, a coarser mesh of k-points may change the gradient by up to a quarter, or by 0.04 × 10²¹ V/m² where it is small.", "Where the asymmetry is near 1, Vzz's sign and axis say little."]}, "run_times": {"this_property": ["r²SCAN single point with electric field gradients, 2 runs (22 atoms): 16 s (320 k-points) and 18 s (512 k-points) on 16 vCPUs (AMD EPYC).", "r²SCAN single point (22 atoms, 320 k-points): 23 s on 16 vCPUs (AMD EPYC).", "Together these used 15 vCPU-minutes."]}}